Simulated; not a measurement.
{"formula": "SrAcAgSe3", "space_group": "P2_1/m", "property": "orbital make-up of the electronic states", "method": {"name": "r²SCAN+rVV10, with Löwdin's projections of the states", "program": "our DFT code", "known_error": "In our tests on 61 crystals, our DFT code and VASP agreed within 0.05 eV on a centre and 1 point on a share nine times in ten, but another choice of orbitals often changes a share by 10 to 60% of itself, and typically moves a centre by 0.1 eV, or by 0.3 for an early metal's d and 0.7 for a metal's p."}, "notes": ["Our DFT code projects the states on free atoms' orbitals, made orthogonal by Löwdin's method, and our own script averages over energy, so counts and shares are approximate.", "A shell's centre is the mean energy of the middle 80% of its filled states, over all its element's atoms, and its marks are the means around their 10% and 90% points. Its count includes its share of the bonds, so a formally empty shell has one too.", "Energies are from the valence-band top, and states are counted down to −12 eV, or −17 for Ac 6d and Se 4p. A shell may have gaps between its marks, so its centre is a mean and needn't be a level. Weight in a distant band can pull a mark far out, and the centre too.", "The shares of the highest filled and the lowest empty state are means over any states that are degenerate with them. Those within 0.3 eV can differ, since a flatter band nearby can outweigh that state.", "The rest of the states lies in shells that aren't named, such as most elements' outer s, or in no orbital, as between the atoms. Most metals' empty p shells aren't projected on, so their neighbours' counts and shares take in part of that weight.", "The empty d shell of Sr is projected on for the shares, and not for the counts.", "The d shells of Sr and Ac are wide enough to take in part of the neighbours' states, so their weight in the filled states can be too high.", "The f shell of Ac is empty in the free atom, so its count is mixed in from other states, and its weight in the filled states depends much on the projection.", "These states are calculated without spin–orbit coupling, which would split Se 4p.", "The remaining notes are on the crystal's structure and ground state.", "r²SCAN+rVV10 puts Cu's and Ag's filled d levels too high, so such a compound's gap is typically 0.6 to 1.1 eV too narrow, and can close."], "values": {"filled_shells": {"Ag 4d": {"electrons_per_atom": 9.8, "centre_eV": -3.76, "lower_mark_eV": -4.6, "upper_mark_eV": -1.8}, "Ac 6d": {"electrons_per_atom": 1.9, "centre_eV": null, "lower_mark_eV": null, "upper_mark_eV": -1.2}, "Ac 5f": {"electrons_per_atom": 0.5, "centre_eV": -2.16, "lower_mark_eV": -8.6, "upper_mark_eV": -0.7}, "Se 4p": {"electrons_per_atom": 4.9, "centre_eV": -2.01, "lower_mark_eV": -3.9, "upper_mark_eV": -0.7}}, "shares_within_0.3_eV_of_the_valence_band_top_percent": {"Se 4p": 70, "Ag 4d": 21, "Sr 4d": 4, "Ac 6d": 3, "Ac 5f": 1, "the rest": 2}, "shares_within_0.3_eV_of_the_conduction_band_bottom_percent": {"Ac 6d": 60, "Sr 4d": 26, "Se 4p": 7, "Ac 5f": 2, "Ag 4d": 1, "the rest": 4}, "shares_of_the_highest_filled_state_percent": {"Se 4p": 71, "Ag 4d": 21, "Sr 4d": 4, "Ac 6d": 2, "Ac 5f": 1, "the rest": 1}, "shares_of_the_lowest_empty_state_percent": {"Ac 6d": 61, "Sr 4d": 29, "Se 4p": 6, "Ag 4d": 1, "the rest": 4}}, "structure": {"cell": {"a": 8.952, "b": 4.312, "c": 9.375, "beta": 100.81}, "sites": [["Ag", "2e", 0.0846, 0.25, 0.0759], ["Sr", "2e", 0.1749, 0.25, 0.7245], ["Ac", "2e", 0.6683, 0.25, 0.681], ["Se", "2e", 0.0953, 0.25, 0.3651], ["Se", "2e", 0.5832, 0.25, 0.3406], ["Se", "2e", 0.7688, 0.25, 0.0123]], "relaxed_in": "r²SCAN+rVV10", "starting_structure": "a calculated one from the Alexandria database"}, "ground_state": {"method": "r²SCAN+rVV10", "program": "our DFT code", "energy_above_hull_meV_per_atom": 64, "magnetic_order": "none"}, "notes_on_the_results": {"notes": ["Part of Ac 6d lies far down, among the s bands, which pull its lower mark down to −12.1 eV, and can pull its centre too, which comes out at −3.58 eV, so neither is given as a value."]}, "run_times": {"this_property": ["Our DFT code, r²SCAN+rVV10 single point with density of states, 2 runs (12 atoms, 54 k-points, 546-point k-mesh for the density of states): 98 s each on 16 vCPUs (Intel Xeon).", "Of these, the runs added for the analysis of the shells (methods run: r²SCAN+rVV10) used 26 vCPU-minutes.", "Of these, the runs added for the analysis of the band edges (methods run: r²SCAN+rVV10) used 26 vCPU-minutes.", "A calculation may also rest on runs that weren't added for it."]}}